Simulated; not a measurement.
{"material": "amorphous Zr₅₀Hf₄₂La₈ oxide", "nominal_atomic_percent": {"Hf": 14.19, "La": 2.7, "O": 66.22, "Zr": 16.89}, "how_its_cells_were_made": "The learned potential PET-MAD-S 1.6 cooled 6 melts of about 99 atoms (starting temperature 4000 to 4500 K) at 88 to 300 K/ps, with its pressure corrected to DFT's, to 45% of their starting temperature, and then to 300 K in a few ps. VASP, in r²SCAN+rVV10 without spin, then relaxed each glass's atoms and volume at 0 K. Springs kept the hot anions from pairing. So fast a quench leaves more disorder than a real glass has, and the composition may really crystallise or unmix.", "cell": "Number 3 of 6. One cell's values scatter about the glass's.", "atoms_in_the_cell": {"Hf": 14, "La": 2, "O": 65, "Zr": 17}, "structure": {"method": "A learned potential's quench, last relaxed in r²SCAN+rVV10 by our DFT code.", "cubic_cell_side_angstrom": 10.805, "positions_angstrom": {"Hf": [[1.87, 4.56, 9.8], [0.31, 3.42, 1.9], [2.11, 6.42, 7.11], [7.22, 8.14, 3.9], [3.04, 9.25, 5.98], [7.66, 10.77, 9.87], [8.93, 2.7, 4.66], [8.04, 3.15, 10.66], [4.33, 10.56, 9.32], [6.0, 3.2, 3.06], [6.21, 8.02, 0.74], [0.89, 4.45, 4.89], [8.68, 10.71, 6.72], [4.93, 5.34, 5.92]], "La": [[6.18, 8.34, 7.43], [0.16, 8.2, 4.27]], "O": [[0.48, 0.53, 9.77], [3.72, 3.97, 10.12], [1.71, 8.78, 1.47], [0.74, 6.36, 5.62], [10.41, 9.58, 6.4], [9.61, 4.36, 5.81], [8.39, 1.25, 0.63], [4.93, 1.54, 3.65], [6.49, 3.3, 1.12], [4.55, 9.84, 4.74], [4.96, 4.45, 4.18], [2.58, 1.87, 5.23], [8.4, 1.84, 9.04], [10.52, 4.87, 3.29], [2.67, 4.62, 6.1], [5.88, 0.74, 10.5], [0.17, 2.6, 5.08], [8.8, 6.83, 4.39], [9.56, 0.53, 4.72], [5.97, 6.11, 7.7], [3.19, 0.0, 2.28], [1.5, 5.87, 0.42], [4.14, 2.98, 1.88], [10.25, 7.26, 2.21], [2.71, 7.95, 4.2], [2.56, 9.51, 9.79], [8.7, 9.31, 3.18], [7.21, 6.91, 2.23], [8.9, 6.73, 0.04], [7.35, 1.51, 3.55], [4.34, 9.7, 7.5], [9.79, 2.23, 2.81], [9.11, 9.85, 8.64], [1.68, 8.34, 7.31], [10.33, 1.12, 7.33], [1.35, 1.65, 1.89], [9.25, 4.18, 1.11], [6.04, 6.3, 10.6], [6.34, 3.52, 9.44], [3.89, 7.15, 6.4], [6.37, 6.81, 5.27], [5.85, 9.12, 9.76], [7.81, 4.2, 3.65], [4.63, 3.94, 7.46], [3.2, 6.29, 9.08], [7.3, 9.59, 5.54], [1.89, 3.76, 3.24], [6.85, 4.11, 6.31], [9.34, 4.17, 9.25], [5.8, 8.97, 2.63], [3.27, 1.01, 10.67], [5.11, 1.7, 6.2], [4.48, 1.67, 8.56], [8.64, 6.78, 7.57], [0.75, 5.64, 8.45], [6.86, 0.13, 7.91], [7.76, 1.67, 6.1], [0.23, 8.14, 9.83], [2.0, 0.12, 7.16], [1.58, 3.01, 8.2], [10.47, 10.36, 1.41], [7.96, 9.29, 0.51], [4.13, 7.92, 0.99], [1.65, 10.13, 4.58], [0.65, 3.23, 10.68]], "Zr": [[5.99, 0.5, 4.93], [1.68, 10.8, 0.75], [0.71, 0.72, 5.6], [10.59, 2.26, 8.95], [3.67, 8.98, 2.83], [6.41, 2.43, 7.59], [0.5, 9.77, 8.32], [2.97, 1.95, 3.17], [9.87, 8.46, 0.73], [9.68, 6.15, 9.13], [8.86, 5.72, 2.38], [2.38, 7.64, 10.74], [3.23, 2.5, 7.05], [8.12, 5.65, 5.97], [4.76, 2.41, 0.05], [5.13, 5.28, 9.25], [8.94, 0.4, 2.49]]}}, "density": {"method": "The volume that VASP's r²SCAN+rVV10 gave after the learned potential's quench.", "known_error": "It was 4% from the measured density (root mean square) in 45 oxide glasses and dense films.", "g_per_cm3": 7.07}, "thermal_conductivity": {"method": "Calculated by the harmonic theory of Allen and Feldman, in r²SCAN+rVV10 without spin, by our plane-wave PAW DFT code. That relaxed the cell's atoms again at its volume, to 0.003 eV/Å, and found its force constants by perturbation theory, at 500 eV and Γ. They were interpolated to 4×4×4 wavevectors, with the long-ranged forces of the Born charges. A mode's diffusivity sums its couplings to the others by the heat flux, and we gave that sum's delta function a Gaussian's standard deviation of 1.1 meV, which is four spacings of the lower half of the modes. The modes have Bose–Einstein statistics, and the structure is frozen at every temperature. Anharmonicity, the long free paths of sound waves, any electrons' heat and a film's interfaces are left out.", "known_error": "It usually reads low, and it failed its check on films. For about 55 bulk oxide glasses at room temperature, it gave a median 0.8 of the measured value, and 0.65 to 1.1 for eight in ten. About a quarter of those were measured as diffusivities, which we multiplied by our own heat capacities. For 19 oxide and nitride films the median was 0.8 too, but that range was 0.5 to 1.6, and it predicted the changes between one laboratory's films no better than assuming none. In–Zn and In–Ga–Zn oxides read 0.45 to 0.75, and no oxide of Hf or Zr could be checked. Other temperatures are nearly unchecked, and the cold values can be much lower still, as Si₃N₄'s was at 100 K.", "cautions": ["Some of these results are doubtful; see the notes after them."], "at_300_k_w_per_m_k": 0.93, "along_x_y_and_z_at_300_k_w_per_m_k": [0.929, 0.877, 0.984], "by_temperature_w_per_m_k": {"100 K": 0.464, "150 K": 0.644, "200 K": 0.773, "250 K": 0.865, "300 K": 0.93, "400 K": 1.01, "500 K": 1.05, "600 K": 1.08}, "notes_on_the_results": {"cautions": ["In this cell, some interpolated modes away from Γ are imaginary, and are left out."]}}, "dielectric_response": {"method": "Perturbation theory in r²SCAN+rVV10 by our DFT code, on a shifted 2×2×2 mesh, with the ions' part from the harmonic modes at Γ. One soft mode can dominate that part in a cell.", "known_error": "These weren't themselves checked against measurements. In 356 oxide cells both constants were a median 2% above those of a method in VASP, whose static constant erred by about 25% against measured oxides. That one was 1.6 to 1.8 times too high for five of nine films with much La or Zr, and only 0.4 to 0.6 of the four highest measured constants, those of Nb₂O₅, SrTa₂O₆, LaLuO₃ and a bismuth borate.", "electronic_dielectric_constant": 4.47, "static_dielectric_constant": 24.6, "mean_born_charges_e": {"Hf": 4.96, "La": 4.39, "O": -2.55, "Zr": 5.13}}, "notes_on_the_results": {"remarks": ["2 of the 6 melts showed Bragg peaks at first, and ended amorphous only when cooled again, faster."]}, "run_times": ["r²SCAN+rVV10 relaxation, perturbation theory with a field and Allen–Feldman sums in our DFT code (98 atoms): 809 s on 16 vCPUs (AMD EPYC)."]}